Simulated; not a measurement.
{"formula": "TaFeGe", "space_group": "Pnma", "property": "orbital make-up of the electronic states", "method": {"name": "r²SCAN, with Löwdin's projections of the states", "program": "our DFT code", "known_error": "In our tests on 61 crystals, our DFT code and VASP agreed within 0.05 eV on a centre and 1 point on a share nine times in ten, but another choice of orbitals often changes a share by 10 to 60% of itself, and typically moves a centre by 0.1 eV, or by 0.3 for an early metal's d and 0.7 for a metal's p."}, "notes": ["Our DFT code projects the states on free atoms' orbitals, made orthogonal by Löwdin's method, and our own script averages over energy, so counts and shares are approximate.", "A shell's centre is the mean energy of the middle 80% of its filled states, over all its element's atoms, and its marks are the means around their 10% and 90% points. Its count includes its share of the bonds, so a formally empty shell has one too.", "Energies are from the Fermi level, and states are counted down to −12 eV, or −17 for Ta 5d, Ge 4s and Ge 4p. A shell may have gaps between its marks, so its centre is a mean and needn't be a level. Weight in a distant band can pull a mark far out, and the centre too.", "Densities of states are of both spins, and are converged to about 5%, except beside narrow peaks and in dips. Those at the Fermi level are averaged over about 0.1 eV, so beside a steep edge they take in its tail.", "The rest of the states lies in shells that aren't named, such as most elements' outer s, or in no orbital, as between the atoms. Most metals' empty p shells aren't projected on, so their neighbours' counts and shares take in part of that weight.", "These states are calculated without spin–orbit coupling, which would split Ta 5d.", "The remaining notes are on the crystal's structure and ground state.", "r²SCAN can give a metal moments that are too large, or that the real one lacks, and can choose the wrong order."], "values": {"filled_shells": {"Ta 5d": {"electrons_per_atom": 4.2, "centre_eV": -2.91, "lower_mark_eV": -7.0, "upper_mark_eV": -0.7}, "Fe 3d": {"electrons_per_atom": 6.8, "centre_eV": -2.94, "lower_mark_eV": -4.9, "upper_mark_eV": -1.0}, "Ge 4s": {"electrons_per_atom": 1.3, "centre_eV": -10.33, "lower_mark_eV": -11.6, "upper_mark_eV": -6.6}, "Ge 4p": {"electrons_per_atom": 3.2, "centre_eV": -4.4, "lower_mark_eV": -6.7, "upper_mark_eV": -1.9}}, "states_at_the_fermi_level_per_eV_per_atom": 0.44, "mean_states_per_eV_per_atom_in_ranges_from_the_fermi_level": {"−1.5 to 0 eV": 0.56, "−0.3 to 0 eV": 0.38, "0 to 0.3 eV": 0.47, "0 to 1.5 eV": 0.72}, "shares_at_the_fermi_level_percent": {"Fe 3d": 48, "Ta 5d": 41, "Ge 4p": 7, "Ge 4s": 1, "the rest": 4}, "states_at_the_fermi_level_per_eV_per_atom_of_its_element": {"Ta 5d": 0.54, "Fe 3d": 0.63, "Ge 4s": 0.01, "Ge 4p": 0.086}}, "structure": {"cell": {"a": 6.414, "b": 3.564, "c": 7.627}, "sites": [["Ta", "4c", 0.0378, 0.25, 0.1627], ["Fe", "4c", 0.1351, 0.25, 0.5616], ["Ge", "4c", 0.2634, 0.25, 0.8643]], "relaxed_in": "r²SCAN", "starting_structure": "a calculated one from the Materials Project"}, "ground_state": {"method": "r²SCAN", "program": "our DFT code", "energy_above_hull_meV_per_atom": 0, "magnetic_order": "antiferromagnetic"}, "notes_on_the_results": {"notes": ["Within 1.5 eV of the Fermi level the density of states, per eV and atom and averaged over about 0.1 eV, is highest (1.01) at +1.10 eV. Within 1.5 eV of the Fermi level it is lowest (0.38) at −0.10 eV."]}, "run_times": {"this_property": ["Our DFT code, r²SCAN single point with density of states (12 atoms, 300 k-points, 1,620-point k-mesh for the density of states, spin-polarised): 70 s on 16 vCPUs (AMD EPYC)."]}}